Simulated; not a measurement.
{"formula": "Y4Al2O9", "space_group": "P2_1/c", "property": "infrared spectrum", "method": {"name": "r²SCAN, from the harmonic vibrations at Γ and the Born charges", "program": "dft", "known_error": "In our tests of r²SCAN on 200 measured infrared and Raman lines of 41 crystals, half of the frequencies were within 1.6% and nine in ten within 7%, soft ones worst, but no intensity was compared with a measurement."}, "notes": ["By symmetry, the optical modes are 45Ag + 45Bg, seen in Raman spectra alone; and 44Au + 43Bu, seen in infrared spectra alone.", "Only a few kinds of bond are examined in naming a mode's motion, so it may also stretch others.", "The lines are at their harmonic, transverse frequencies. Stability away from Γ wasn't calculated. Intensities are areas, averaged over directions and for a mole of the formula as it's written. A relative one has the largest as 100, and is null where symmetry forbids the line. Brackets give the direction of the field that is absorbed. Only the main shares of the kinetic energy are given.", "The remaining notes are on the crystal's structure and ground state.", "The gap in r²SCAN is typically 20 to 30% too narrow, by our tests."], "caution": "Some of these results are doubtful; see the notes after them.", "values": {"infrared_active_lines": 87, "strongest_line_cm-1": 763, "its_intensity_km_per_mol": 921, "total_intensity_km_per_mol": 11586, "highest_polar_longitudinal_frequency_cm-1": 926, "lines": [{"frequency_cm-1": 87, "symmetry": "Bg", "relative_intensity": null, "raman_active": true, "kinetic_energy": "Y 70%, O 27%"}, {"frequency_cm-1": 89, "symmetry": "Ag", "relative_intensity": null, "raman_active": true, "kinetic_energy": "Y 67%, O 17%, Al 15%"}, {"frequency_cm-1": 95, "symmetry": "Ag", "relative_intensity": null, "raman_active": true, "kinetic_energy": "Y 67%, O 25%"}, {"frequency_cm-1": 97, "symmetry": "Au (∥ b)", "relative_intensity": 0, "raman_active": false, "kinetic_energy": "Y 88%"}, {"frequency_cm-1": 99, "symmetry": "Bg", "relative_intensity": null, "raman_active": true, "kinetic_energy": "Y 81%"}, {"frequency_cm-1": 105, "symmetry": "Au (∥ b)", "relative_intensity": 0, "raman_active": false, "kinetic_energy": "Y 86%"}, {"frequency_cm-1": 108, "symmetry": "Ag", "relative_intensity": null, "raman_active": true, "kinetic_energy": "Y 75%, O 23%"}, {"frequency_cm-1": 110, "symmetry": "Bu (⊥ b)", "relative_intensity": 3, "raman_active": false, "kinetic_energy": "Y 86%"}, {"frequency_cm-1": 114, "symmetry": "Ag", "relative_intensity": null, "raman_active": true, "kinetic_energy": "Y 77%, O 19%"}, {"frequency_cm-1": 115, "symmetry": "Au (∥ b)", "relative_intensity": 0, "raman_active": false, "kinetic_energy": "Y 81%, O 17%"}, {"frequency_cm-1": 117, "symmetry": "Au (∥ b)", "relative_intensity": 0, "raman_active": false, "kinetic_energy": "Y 83%, O 16%"}, {"frequency_cm-1": 119, "symmetry": "Ag", "relative_intensity": null, "raman_active": true, "kinetic_energy": "Y 81%, O 16%"}, {"frequency_cm-1": 122, "symmetry": "Bg", "relative_intensity": null, "raman_active": true, "kinetic_energy": "Y 91%"}, {"frequency_cm-1": 125, "symmetry": "Bu (⊥ b)", "relative_intensity": 0, "raman_active": false, "kinetic_energy": "Y 86%"}, {"frequency_cm-1": 127, "symmetry": "Au (∥ b)", "relative_intensity": 0, "raman_active": false, "kinetic_energy": "Y 85%"}, {"frequency_cm-1": 128, "symmetry": "Ag", "relative_intensity": null, "raman_active": true, "kinetic_energy": "Y 83%"}, {"frequency_cm-1": 131, "symmetry": "Bu (⊥ b)", "relative_intensity": 12, "raman_active": false, "kinetic_energy": "Y 66%, O 28%"}, {"frequency_cm-1": 132, "symmetry": "Bg", "relative_intensity": null, "raman_active": true, "kinetic_energy": "Y 83%"}, {"frequency_cm-1": 133, "symmetry": "Bu (⊥ b)", "relative_intensity": 3, "raman_active": false, "kinetic_energy": "Y 81%, O 16%"}, {"frequency_cm-1": 135, "symmetry": "Ag", "relative_intensity": null, "raman_active": true, "kinetic_energy": "Y 89%"}, {"frequency_cm-1": 139, "symmetry": "Au (∥ b)", "relative_intensity": 3, "raman_active": false, "kinetic_energy": "Y 68%, O 26%"}, {"frequency_cm-1": 140, "symmetry": "Bg", "relative_intensity": null, "raman_active": true, "kinetic_energy": "Y 86%"}, {"frequency_cm-1": 145, "symmetry": "Bu (⊥ b)", "relative_intensity": 2, "raman_active": false, "kinetic_energy": "Y 89%"}, {"frequency_cm-1": 148, "symmetry": "Au (∥ b)", "relative_intensity": 0, "raman_active": false, "kinetic_energy": "Y 61%, O 32%"}, {"frequency_cm-1": 153, "symmetry": "Ag", "relative_intensity": null, "raman_active": true, "kinetic_energy": "Y 75%, O 20%"}, {"frequency_cm-1": 158, "symmetry": "Bg", "relative_intensity": null, "raman_active": true, "kinetic_energy": "Y 86%"}, {"frequency_cm-1": 160, "symmetry": "Bu (⊥ b)", "relative_intensity": 2, "raman_active": false, "kinetic_energy": "Y 74%, O 23%"}, {"frequency_cm-1": 164, "symmetry": "Bg", "relative_intensity": null, "raman_active": true, "kinetic_energy": "Y 86%"}, {"frequency_cm-1": 164, "symmetry": "Ag", "relative_intensity": null, "raman_active": true, "kinetic_energy": "Y 54%, O 33%"}, {"frequency_cm-1": 166, "symmetry": "Au (∥ b)", "relative_intensity": 0, "raman_active": false, "kinetic_energy": "O 61%, Y 30%"}, {"frequency_cm-1": 171, "symmetry": "Bu (⊥ b)", "relative_intensity": 21, "raman_active": false, "kinetic_energy": "Y 73%, O 22%"}, {"frequency_cm-1": 171, "symmetry": "Au (∥ b)", "relative_intensity": 0, "raman_active": false, "kinetic_energy": "Y 80%, O 16%"}, {"frequency_cm-1": 173, "symmetry": "Ag", "relative_intensity": null, "raman_active": true, "kinetic_energy": "Y 54%, O 38%"}, {"frequency_cm-1": 173, "symmetry": "Bg", "relative_intensity": null, "raman_active": true, "kinetic_energy": "O 71%, Y 21%"}, {"frequency_cm-1": 176, "symmetry": "Au (∥ b)", "relative_intensity": 0, "raman_active": false, "kinetic_energy": "Y 77%, O 20%"}, {"frequency_cm-1": 179, "symmetry": "Bu (⊥ b)", "relative_intensity": 24, "raman_active": false, "kinetic_energy": "O 51%, Y 41%"}, {"frequency_cm-1": 179, "symmetry": "Bg", "relative_intensity": null, "raman_active": true, "kinetic_energy": "Y 59%, O 38%"}, {"frequency_cm-1": 183, "symmetry": "Bu (⊥ b)", "relative_intensity": 32, "raman_active": false, "kinetic_energy": "O 58%, Y 28%"}, {"frequency_cm-1": 184, "symmetry": "Ag", "relative_intensity": null, "raman_active": true, "kinetic_energy": "O 49%, Y 40%"}, {"frequency_cm-1": 189, "symmetry": "Bg", "relative_intensity": null, "raman_active": true, "kinetic_energy": "Y 61%, O 31%"}, {"frequency_cm-1": 192, "symmetry": "Ag", "relative_intensity": null, "raman_active": true, "kinetic_energy": "O 48%, Y 43%"}, {"frequency_cm-1": 194, "symmetry": "Au (∥ b)", "relative_intensity": 0, "raman_active": false, "kinetic_energy": "O 60%, Al 27%"}, {"frequency_cm-1": 199, "symmetry": "Bu (⊥ b)", "relative_intensity": 0, "raman_active": false, "kinetic_energy": "O 51%, Y 43%"}, {"frequency_cm-1": 203, "symmetry": "Bg", "relative_intensity": null, "raman_active": true, "kinetic_energy": "Y 64%, O 30%"}, {"frequency_cm-1": 204, "symmetry": "Bg", "relative_intensity": null, "raman_active": true, "kinetic_energy": "O 44%, Y 38%, Al 18%"}, {"frequency_cm-1": 213, "symmetry": "Bg", "relative_intensity": null, "raman_active": true, "kinetic_energy": "Y 64%, O 19%, Al 17%"}, {"frequency_cm-1": 215, "symmetry": "Bu (⊥ b)", "relative_intensity": 0, "raman_active": false, "kinetic_energy": "Y 67%, O 23%"}, {"frequency_cm-1": 221, "symmetry": "Au (∥ b)", "relative_intensity": 0, "raman_active": false, "kinetic_energy": "O 79%", "motion": "bends Al₂O₇ groups"}, {"frequency_cm-1": 222, "symmetry": "Au (∥ b)", "relative_intensity": 0, "raman_active": false, "kinetic_energy": "O 45%, Y 44%"}, {"frequency_cm-1": 224, "symmetry": "Ag", "relative_intensity": null, "raman_active": true, "kinetic_energy": "O 50%, Y 42%"}, {"frequency_cm-1": 226, "symmetry": "Bu (⊥ b)", "relative_intensity": 13, "raman_active": false, "kinetic_energy": "O 53%, Y 39%"}, {"frequency_cm-1": 226, "symmetry": "Bg", "relative_intensity": null, "raman_active": true, "kinetic_energy": "O 52%, Y 41%"}, {"frequency_cm-1": 230, "symmetry": "Ag", "relative_intensity": null, "raman_active": true, "kinetic_energy": "O 57%, Y 37%", "motion": "stretches Y–O"}, {"frequency_cm-1": 234, "symmetry": "Bg", "relative_intensity": null, "raman_active": true, "kinetic_energy": "Y 52%, O 40%"}, {"frequency_cm-1": 234, "symmetry": "Bu (⊥ b)", "relative_intensity": 34, "raman_active": false, "kinetic_energy": "Y 58%, O 40%"}, {"frequency_cm-1": 235, "symmetry": "Au (∥ b)", "relative_intensity": 19, "raman_active": false, "kinetic_energy": "Y 47%, O 37%, Al 16%"}, {"frequency_cm-1": 237, "symmetry": "Ag", "relative_intensity": null, "raman_active": true, "kinetic_energy": "O 59%, Y 26%"}, {"frequency_cm-1": 239, "symmetry": "Au (∥ b)", "relative_intensity": 70, "raman_active": false, "kinetic_energy": "O 52%, Y 41%", "motion": "stretches Y–O"}, {"frequency_cm-1": 239, "symmetry": "Bu (⊥ b)", "relative_intensity": 1, "raman_active": false, "kinetic_energy": "Y 68%, O 29%"}, {"frequency_cm-1": 246, "symmetry": "Ag", "relative_intensity": null, "raman_active": true, "kinetic_energy": "O 49%, Y 33%, Al 18%"}, {"frequency_cm-1": 258, "symmetry": "Bg", "relative_intensity": null, "raman_active": true, "kinetic_energy": "Y 44%, O 41%"}, {"frequency_cm-1": 259, "symmetry": "Ag", "relative_intensity": null, "raman_active": true, "kinetic_energy": "O 55%, Y 34%", "motion": "stretches Y–O"}, {"frequency_cm-1": 260, "symmetry": "Au (∥ b)", "relative_intensity": 1, "raman_active": false, "kinetic_energy": "O 53%, Al 29%, Y 18%"}, {"frequency_cm-1": 261, "symmetry": "Bu (⊥ b)", "relative_intensity": 22, "raman_active": false, "kinetic_energy": "O 70%, Y 16%", "motion": "stretches Y–O"}, {"frequency_cm-1": 264, "symmetry": "Au (∥ b)", "relative_intensity": 3, "raman_active": false, "kinetic_energy": "O 59%, Y 39%"}, {"frequency_cm-1": 268, "symmetry": "Ag", "relative_intensity": null, "raman_active": true, "kinetic_energy": "Y 44%, O 42%"}, {"frequency_cm-1": 269, "symmetry": "Bg", "relative_intensity": null, "raman_active": true, "kinetic_energy": "O 60%, Y 28%", "motion": "stretches Y–O"}, {"frequency_cm-1": 275, "symmetry": "Bg", "relative_intensity": null, "raman_active": true, "kinetic_energy": "O 56%, Y 40%"}, {"frequency_cm-1": 276, "symmetry": "Bu (⊥ b)", "relative_intensity": 3, "raman_active": false, "kinetic_energy": "O 57%, Y 22%, Al 21%"}, {"frequency_cm-1": 277, "symmetry": "Ag", "relative_intensity": null, "raman_active": true, "kinetic_energy": "O 49%, Y 48%"}, {"frequency_cm-1": 278, "symmetry": "Au (∥ b)", "relative_intensity": 40, "raman_active": false, "kinetic_energy": "Y 57%, O 38%"}, {"frequency_cm-1": 282, "symmetry": "Bg", "relative_intensity": null, "raman_active": true, "kinetic_energy": "O 63%, Al 24%"}, {"frequency_cm-1": 290, "symmetry": "Bu (⊥ b)", "relative_intensity": 7, "raman_active": false, "kinetic_energy": "O 65%, Y 24%"}, {"frequency_cm-1": 293, "symmetry": "Au (∥ b)", "relative_intensity": 33, "raman_active": false, "kinetic_energy": "O 80%, Y 18%", "motion": "bends Al₂O₇ groups"}, {"frequency_cm-1": 295, "symmetry": "Bu (⊥ b)", "relative_intensity": 8, "raman_active": false, "kinetic_energy": "O 76%, Y 16%", "motion": "stretches Y–O"}, {"frequency_cm-1": 300, "symmetry": "Bg", "relative_intensity": null, "raman_active": true, "kinetic_energy": "O 79%", "motion": "stretches Y–O"}, {"frequency_cm-1": 302, "symmetry": "Ag", "relative_intensity": null, "raman_active": true, "kinetic_energy": "O 80%, Y 15%", "motion": "stretches Y–O"}, {"frequency_cm-1": 307, "symmetry": "Au (∥ b)", "relative_intensity": 9, "raman_active": false, "kinetic_energy": "O 78%, Y 16%", "motion": "stretches Y–O"}, {"frequency_cm-1": 309, "symmetry": "Bu (⊥ b)", "relative_intensity": 25, "raman_active": false, "kinetic_energy": "O 79%", "motion": "stretches Y–O"}, {"frequency_cm-1": 312, "symmetry": "Bu (⊥ b)", "relative_intensity": 38, "raman_active": false, "kinetic_energy": "O 79%, Y 17%", "motion": "stretches Y–O"}, {"frequency_cm-1": 313, "symmetry": "Ag", "relative_intensity": null, "raman_active": true, "kinetic_energy": "O 70%, Y 29%", "motion": "stretches Y–O"}, {"frequency_cm-1": 318, "symmetry": "Ag", "relative_intensity": null, "raman_active": true, "kinetic_energy": "O 77%, Y 19%", "motion": "stretches Y–O"}, {"frequency_cm-1": 320, "symmetry": "Bg", "relative_intensity": null, "raman_active": true, "kinetic_energy": "O 74%", "motion": "stretches Y–O"}, {"frequency_cm-1": 323, "symmetry": "Au (∥ b)", "relative_intensity": 0, "raman_active": false, "kinetic_energy": "O 77%, Al 19%", "motion": "stretches Y–O"}, {"frequency_cm-1": 324, "symmetry": "Bu (⊥ b)", "relative_intensity": 99, "raman_active": false, "kinetic_energy": "O 87%", "motion": "stretches Y–O"}, {"frequency_cm-1": 326, "symmetry": "Bg", "relative_intensity": null, "raman_active": true, "kinetic_energy": "O 87%", "motion": "stretches Y–O"}, {"frequency_cm-1": 332, "symmetry": "Au (∥ b)", "relative_intensity": 20, "raman_active": false, "kinetic_energy": "O 85%", "motion": "stretches Y–O"}, {"frequency_cm-1": 337, "symmetry": "Bu (⊥ b)", "relative_intensity": 49, "raman_active": false, "kinetic_energy": "O 87%", "motion": "bends Al₂O₇ groups"}, {"frequency_cm-1": 340, "symmetry": "Bg", "relative_intensity": null, "raman_active": true, "kinetic_energy": "O 88%", "motion": "stretches Y–O"}, {"frequency_cm-1": 341, "symmetry": "Au (∥ b)", "relative_intensity": 0, "raman_active": false, "kinetic_energy": "O 81%", "motion": "stretches Y–O"}, {"frequency_cm-1": 345, "symmetry": "Au (∥ b)", "relative_intensity": 0, "raman_active": false, "kinetic_energy": "O 77%", "motion": "bends Al₂O₇ groups"}, {"frequency_cm-1": 345, "symmetry": "Ag", "relative_intensity": null, "raman_active": true, "kinetic_energy": "O 83%", "motion": "bends Al₂O₇ groups"}, {"frequency_cm-1": 349, "symmetry": "Ag", "relative_intensity": null, "raman_active": true, "kinetic_energy": "O 80%", "motion": "bends Al₂O₇ groups"}, {"frequency_cm-1": 352, "symmetry": "Bg", "relative_intensity": null, "raman_active": true, "kinetic_energy": "O 74%, Al 22%", "motion": "stretches Y–O"}, {"frequency_cm-1": 358, "symmetry": "Bu (⊥ b)", "relative_intensity": 1, "raman_active": false, "kinetic_energy": "O 86%", "motion": "bends Al₂O₇ groups"}, {"frequency_cm-1": 360, "symmetry": "Ag", "relative_intensity": null, "raman_active": true, "kinetic_energy": "O 89%", "motion": "stretches Y–O"}, {"frequency_cm-1": 364, "symmetry": "Au (∥ b)", "relative_intensity": 0, "raman_active": false, "kinetic_energy": "O 84%", "motion": "bends Al₂O₇ groups"}, {"frequency_cm-1": 365, "symmetry": "Bu (⊥ b)", "relative_intensity": 8, "raman_active": false, "kinetic_energy": "O 86%", "motion": "bends Al₂O₇ groups"}, {"frequency_cm-1": 367, "symmetry": "Bg", "relative_intensity": null, "raman_active": true, "kinetic_energy": "O 84%", "motion": "bends Al₂O₇ groups"}, {"frequency_cm-1": 369, "symmetry": "Au (∥ b)", "relative_intensity": 5, "raman_active": false, "kinetic_energy": "O 85%", "motion": "bends Al₂O₇ groups"}, {"frequency_cm-1": 370, "symmetry": "Bu (⊥ b)", "relative_intensity": 45, "raman_active": false, "kinetic_energy": "O 88%", "motion": "stretches Y–O"}, {"frequency_cm-1": 370, "symmetry": "Bg", "relative_intensity": null, "raman_active": true, "kinetic_energy": "O 97%", "motion": "bends Al₂O₇ groups"}, {"frequency_cm-1": 375, "symmetry": "Ag", "relative_intensity": null, "raman_active": true, "kinetic_energy": "O 73%, Al 19%", "motion": "bends Al₂O₇ groups"}, {"frequency_cm-1": 379, "symmetry": "Ag", "relative_intensity": null, "raman_active": true, "kinetic_energy": "O 91%", "motion": "stretches Y–O"}, {"frequency_cm-1": 380, "symmetry": "Bg", "relative_intensity": null, "raman_active": true, "kinetic_energy": "O 91%", "motion": "bends Al₂O₇ groups"}, {"frequency_cm-1": 384, "symmetry": "Au (∥ b)", "relative_intensity": 4, "raman_active": false, "kinetic_energy": "O 86%", "motion": "bends Al₂O₇ groups"}, {"frequency_cm-1": 390, "symmetry": "Bu (⊥ b)", "relative_intensity": 59, "raman_active": false, "kinetic_energy": "O 72%, Al 26%", "motion": "bends Al₂O₇ groups"}, {"frequency_cm-1": 394, "symmetry": "Ag", "relative_intensity": null, "raman_active": true, "kinetic_energy": "O 92%", "motion": "stretches Y–O"}, {"frequency_cm-1": 396, "symmetry": "Bu (⊥ b)", "relative_intensity": 11, "raman_active": false, "kinetic_energy": "O 76%, Al 23%", "motion": "bends Al₂O₇ groups"}, {"frequency_cm-1": 401, "symmetry": "Bg", "relative_intensity": null, "raman_active": true, "kinetic_energy": "O 72%, Al 26%", "motion": "bends Al₂O₇ groups"}, {"frequency_cm-1": 406, "symmetry": "Bg", "relative_intensity": null, "raman_active": true, "kinetic_energy": "O 82%, Al 16%", "motion": "bends Al₂O₇ groups"}, {"frequency_cm-1": 408, "symmetry": "Au (∥ b)", "relative_intensity": 0, "raman_active": false, "kinetic_energy": "O 79%, Al 19%", "motion": "bends Al₂O₇ groups"}, {"frequency_cm-1": 409, "symmetry": "Bu (⊥ b)", "relative_intensity": 16, "raman_active": false, "kinetic_energy": "O 84%", "motion": "stretches Y–O"}, {"frequency_cm-1": 411, "symmetry": "Ag", "relative_intensity": null, "raman_active": true, "kinetic_energy": "O 86%", "motion": "bends Al₂O₇ groups"}, {"frequency_cm-1": 417, "symmetry": "Bg", "relative_intensity": null, "raman_active": true, "kinetic_energy": "O 78%, Al 19%", "motion": "stretches Y–O"}, {"frequency_cm-1": 421, "symmetry": "Bg", "relative_intensity": null, "raman_active": true, "kinetic_energy": "O 78%, Al 20%", "motion": "stretches Y–O"}, {"frequency_cm-1": 421, "symmetry": "Ag", "relative_intensity": null, "raman_active": true, "kinetic_energy": "O 93%", "motion": "stretches Y–O"}, {"frequency_cm-1": 422, "symmetry": "Au (∥ b)", "relative_intensity": 25, "raman_active": false, "kinetic_energy": "O 73%, Al 23%", "motion": "stretches Y–O"}, {"frequency_cm-1": 424, "symmetry": "Bu (⊥ b)", "relative_intensity": 4, "raman_active": false, "kinetic_energy": "O 77%, Al 19%", "motion": "bends Al₂O₇ groups"}, {"frequency_cm-1": 428, "symmetry": "Au (∥ b)", "relative_intensity": 20, "raman_active": false, "kinetic_energy": "O 75%, Al 21%", "motion": "bends Al₂O₇ groups"}, {"frequency_cm-1": 432, "symmetry": "Ag", "relative_intensity": null, "raman_active": true, "kinetic_energy": "O 73%, Al 26%", "motion": "bends Al₂O₇ groups"}, {"frequency_cm-1": 437, "symmetry": "Bg", "relative_intensity": null, "raman_active": true, "kinetic_energy": "O 82%", "motion": "bends Al₂O₇ groups"}, {"frequency_cm-1": 442, "symmetry": "Au (∥ b)", "relative_intensity": 3, "raman_active": false, "kinetic_energy": "O 88%", "motion": "stretches Y–O"}, {"frequency_cm-1": 449, "symmetry": "Bu (⊥ b)", "relative_intensity": 2, "raman_active": false, "kinetic_energy": "O 62%, Al 33%", "motion": "bends Al₂O₇ groups"}, {"frequency_cm-1": 452, "symmetry": "Ag", "relative_intensity": null, "raman_active": true, "kinetic_energy": "O 63%, Al 30%", "motion": "bends Al₂O₇ groups"}, {"frequency_cm-1": 454, "symmetry": "Au (∥ b)", "relative_intensity": 7, "raman_active": false, "kinetic_energy": "O 73%, Al 21%", "motion": "bends Al₂O₇ groups"}, {"frequency_cm-1": 458, "symmetry": "Bu (⊥ b)", "relative_intensity": 25, "raman_active": false, "kinetic_energy": "O 82%, Al 15%", "motion": "bends Al₂O₇ groups"}, {"frequency_cm-1": 462, "symmetry": "Ag", "relative_intensity": null, "raman_active": true, "kinetic_energy": "O 89%", "motion": "bends Al₂O₇ groups"}, {"frequency_cm-1": 465, "symmetry": "Bg", "relative_intensity": null, "raman_active": true, "kinetic_energy": "O 71%, Al 25%", "motion": "bends Al₂O₇ groups"}, {"frequency_cm-1": 480, "symmetry": "Ag", "relative_intensity": null, "raman_active": true, "kinetic_energy": "O 90%", "motion": "stretches Y–O"}, {"frequency_cm-1": 483, "symmetry": "Au (∥ b)", "relative_intensity": 2, "raman_active": false, "kinetic_energy": "O 85%", "motion": "stretches Y–O"}, {"frequency_cm-1": 485, "symmetry": "Bu (⊥ b)", "relative_intensity": 1, "raman_active": false, "kinetic_energy": "O 75%, Al 23%", "motion": "stretches Y–O"}, {"frequency_cm-1": 491, "symmetry": "Ag", "relative_intensity": null, "raman_active": true, "kinetic_energy": "O 75%, Al 23%", "motion": "bends Al₂O₇ groups"}, {"frequency_cm-1": 492, "symmetry": "Au (∥ b)", "relative_intensity": 0, "raman_active": false, "kinetic_energy": "O 91%", "motion": "bends Al₂O₇ groups"}, {"frequency_cm-1": 500, "symmetry": "Bg", "relative_intensity": null, "raman_active": true, "kinetic_energy": "O 94%", "motion": "stretches Y–O"}, {"frequency_cm-1": 503, "symmetry": "Bg", "relative_intensity": null, "raman_active": true, "kinetic_energy": "O 79%, Al 19%", "motion": "bends Al₂O₇ groups"}, {"frequency_cm-1": 507, "symmetry": "Bu (⊥ b)", "relative_intensity": 5, "raman_active": false, "kinetic_energy": "O 94%", "motion": "stretches Y–O"}, {"frequency_cm-1": 523, "symmetry": "Bg", "relative_intensity": null, "raman_active": true, "kinetic_energy": "O 88%", "motion": "bends Al₂O₇ groups"}, {"frequency_cm-1": 525, "symmetry": "Au (∥ b)", "relative_intensity": 0, "raman_active": false, "kinetic_energy": "O 71%, Al 26%", "motion": "stretches Y–O"}, {"frequency_cm-1": 526, "symmetry": "Bu (⊥ b)", "relative_intensity": 6, "raman_active": false, "kinetic_energy": "O 90%", "motion": "stretches Y–O"}, {"frequency_cm-1": 536, "symmetry": "Ag", "relative_intensity": null, "raman_active": true, "kinetic_energy": "O 74%, Al 21%", "motion": "bends Al₂O₇ groups"}, {"frequency_cm-1": 542, "symmetry": "Bu (⊥ b)", "relative_intensity": 20, "raman_active": false, "kinetic_energy": "O 76%, Al 21%", "motion": "bends Al₂O₇ groups"}, {"frequency_cm-1": 548, "symmetry": "Au (∥ b)", "relative_intensity": 5, "raman_active": false, "kinetic_energy": "O 87%", "motion": "bends Al₂O₇ groups"}, {"frequency_cm-1": 552, "symmetry": "Ag", "relative_intensity": null, "raman_active": true, "kinetic_energy": "O 89%", "motion": "stretches Y–O"}, {"frequency_cm-1": 575, "symmetry": "Ag", "relative_intensity": null, "raman_active": true, "kinetic_energy": "O 50%, Al 48%", "motion": "stretches Al–O symmetrically"}, {"frequency_cm-1": 578, "symmetry": "Bu (⊥ b)", "relative_intensity": 2, "raman_active": false, "kinetic_energy": "O 56%, Al 42%", "motion": "stretches Al–O symmetrically"}, {"frequency_cm-1": 579, "symmetry": "Bg", "relative_intensity": null, "raman_active": true, "kinetic_energy": "O 77%, Al 20%", "motion": "stretches Y–O"}, {"frequency_cm-1": 581, "symmetry": "Au (∥ b)", "relative_intensity": 2, "raman_active": false, "kinetic_energy": "O 59%, Al 40%", "motion": "stretches Al–O symmetrically"}, {"frequency_cm-1": 583, "symmetry": "Bg", "relative_intensity": null, "raman_active": true, "kinetic_energy": "O 72%, Al 24%", "motion": "stretches Y–O"}, {"frequency_cm-1": 700, "symmetry": "Bu (⊥ b)", "relative_intensity": 58, "raman_active": false, "kinetic_energy": "O 89%", "motion": "stretches Al–O"}, {"frequency_cm-1": 705, "symmetry": "Bg", "relative_intensity": null, "raman_active": true, "kinetic_energy": "O 88%", "motion": "stretches Al–O"}, {"frequency_cm-1": 709, "symmetry": "Au (∥ b)", "relative_intensity": 17, "raman_active": false, "kinetic_energy": "O 83%, Al 17%", "motion": "stretches Al–O"}, {"frequency_cm-1": 710, "symmetry": "Ag", "relative_intensity": null, "raman_active": true, "kinetic_energy": "O 86%", "motion": "stretches Al–O"}, {"frequency_cm-1": 737, "symmetry": "Ag", "relative_intensity": null, "raman_active": true, "kinetic_energy": "O 75%, Al 25%", "motion": "stretches Al–O"}, {"frequency_cm-1": 740, "symmetry": "Bu (⊥ b)", "relative_intensity": 0, "raman_active": false, "kinetic_energy": "O 79%, Al 20%", "motion": "stretches Al–O"}, {"frequency_cm-1": 745, "symmetry": "Au (∥ b)", "relative_intensity": 0, "raman_active": false, "kinetic_energy": "O 70%, Al 29%", "motion": "stretches Al–O antisymmetrically"}, {"frequency_cm-1": 757, "symmetry": "Ag", "relative_intensity": null, "raman_active": true, "kinetic_energy": "O 62%, Al 38%", "motion": "stretches Al–O antisymmetrically"}, {"frequency_cm-1": 763, "symmetry": "Au (∥ b)", "relative_intensity": 100, "raman_active": false, "kinetic_energy": "O 70%, Al 30%", "motion": "stretches Al–O antisymmetrically"}, {"frequency_cm-1": 766, "symmetry": "Bg", "relative_intensity": null, "raman_active": true, "kinetic_energy": "O 77%, Al 22%", "motion": "stretches Al–O"}, {"frequency_cm-1": 770, "symmetry": "Ag", "relative_intensity": null, "raman_active": true, "kinetic_energy": "O 73%, Al 26%", "motion": "stretches Al–O"}, {"frequency_cm-1": 775, "symmetry": "Au (∥ b)", "relative_intensity": 17, "raman_active": false, "kinetic_energy": "O 79%, Al 21%", "motion": "stretches Al–O"}, {"frequency_cm-1": 781, "symmetry": "Bg", "relative_intensity": null, "raman_active": true, "kinetic_energy": "O 74%, Al 24%", "motion": "stretches Al–O"}, {"frequency_cm-1": 783, "symmetry": "Bu (⊥ b)", "relative_intensity": 34, "raman_active": false, "kinetic_energy": "O 64%, Al 36%", "motion": "stretches Al–O antisymmetrically"}, {"frequency_cm-1": 787, "symmetry": "Bu (⊥ b)", "relative_intensity": 82, "raman_active": false, "kinetic_energy": "O 67%, Al 33%", "motion": "stretches Al–O antisymmetrically"}, {"frequency_cm-1": 800, "symmetry": "Bg", "relative_intensity": null, "raman_active": true, "kinetic_energy": "O 61%, Al 39%", "motion": "stretches Al–O antisymmetrically"}, {"frequency_cm-1": 806, "symmetry": "Au (∥ b)", "relative_intensity": 0, "raman_active": false, "kinetic_energy": "O 62%, Al 38%", "motion": "stretches Al–O antisymmetrically"}, {"frequency_cm-1": 811, "symmetry": "Ag", "relative_intensity": null, "raman_active": true, "kinetic_energy": "O 61%, Al 39%", "motion": "stretches Al–O antisymmetrically"}, {"frequency_cm-1": 821, "symmetry": "Bu (⊥ b)", "relative_intensity": 10, "raman_active": false, "kinetic_energy": "O 69%, Al 30%", "motion": "stretches Al–O antisymmetrically"}, {"frequency_cm-1": 826, "symmetry": "Bg", "relative_intensity": null, "raman_active": true, "kinetic_energy": "O 57%, Al 43%", "motion": "stretches Al–O antisymmetrically"}, {"frequency_cm-1": 829, "symmetry": "Ag", "relative_intensity": null, "raman_active": true, "kinetic_energy": "O 69%, Al 31%", "motion": "stretches Al–O antisymmetrically"}, {"frequency_cm-1": 855, "symmetry": "Bu (⊥ b)", "relative_intensity": 10, "raman_active": false, "kinetic_energy": "O 63%, Al 37%", "motion": "stretches Al–O antisymmetrically"}, {"frequency_cm-1": 855, "symmetry": "Bg", "relative_intensity": null, "raman_active": true, "kinetic_energy": "O 66%, Al 34%", "motion": "stretches Al–O antisymmetrically"}, {"frequency_cm-1": 882, "symmetry": "Au (∥ b)", "relative_intensity": 16, "raman_active": false, "kinetic_energy": "O 61%, Al 38%", "motion": "stretches Al–O antisymmetrically"}, {"frequency_cm-1": 909, "symmetry": "Bu (⊥ b)", "relative_intensity": 28, "raman_active": false, "kinetic_energy": "O 86%", "motion": "stretches Al–O antisymmetrically"}, {"frequency_cm-1": 909, "symmetry": "Bg", "relative_intensity": null, "raman_active": true, "kinetic_energy": "O 86%", "motion": "stretches Al–O antisymmetrically"}, {"frequency_cm-1": 910, "symmetry": "Ag", "relative_intensity": null, "raman_active": true, "kinetic_energy": "O 86%", "motion": "stretches Al–O antisymmetrically"}, {"frequency_cm-1": 910, "symmetry": "Au (∥ b)", "relative_intensity": 0, "raman_active": false, "kinetic_energy": "O 86%", "motion": "stretches Al–O antisymmetrically"}]}, "structure": {"cell": {"a": 7.347, "b": 10.415, "c": 11.135, "beta": 108.35}, "sites": [["Y", "4e", 0.0852, 0.117, 0.4117], ["Y", "4e", 0.2321, 0.6118, 0.7131], ["Y", "4e", 0.2764, 0.0941, 0.8051], ["Y", "4e", 0.4092, 0.6326, 0.0587], ["Al", "4e", 0.0883, 0.6801, 0.3842], ["Al", "4e", 0.4551, 0.1748, 0.1243], ["O", "4e", 0.0258, 0.5244, 0.3293], ["O", "4e", 0.0332, 0.2286, 0.7477], ["O", "4e", 0.1134, 0.7366, 0.5366], ["O", "4e", 0.1891, 0.0033, 0.6064], ["O", "4e", 0.3185, 0.7228, 0.3824], ["O", "4e", 0.3218, 0.2366, 0.9779], ["O", "4e", 0.3334, 0.0002, 0.3911], ["O", "4e", 0.4329, 0.0104, 0.1414], ["O", "4e", 0.4759, 0.2418, 0.7659]], "relaxed_in": "r²SCAN", "starting_structure": "a calculated one from the Materials Project"}, "ground_state": {"method": "r²SCAN", "program": "dft", "energy_above_hull_meV_per_atom": 22, "magnetic_order": "none"}, "notes_on_the_results": {"notes": ["The second strongest line, at 324 cm⁻¹, is 99% as strong as the strongest, so a small error could make them change places.", "The Born charges, as means over directions and each element's atoms, are 3.71 for Y, 2.58 for Al and −2.22 for O. A line's dipole needn't follow from the mean Born charges, since their principal values run from −2.72 to −1.59 for O."]}, "run_times": {"this_property": ["r²SCAN DFPT Γ-point phonons, permittivity and Born charges with their ground state (60 atoms, 12 k-points, further k-points of its own for the field's response): 6.9 min on 16 vCPUs (AMD EPYC)."]}}